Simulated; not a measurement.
{"formula": "BaSnB12", "space_group": "Fm-3m", "property": "orbital make-up of the electronic states", "method": {"name": "r²SCAN, with Löwdin's projections of the states", "program": "our DFT code", "known_error": "In our tests on 61 crystals, our DFT code and VASP agreed within 0.05 eV on a centre and 1 point on a share nine times in ten, but another choice of orbitals often changes a share by 10 to 60% of itself, and typically moves a centre by 0.1 eV, or by 0.3 for an early metal's d and 0.7 for a metal's p."}, "notes": ["Our DFT code projects the states on free atoms' orbitals, made orthogonal by Löwdin's method, and our own script averages over energy, so counts and shares are approximate.", "A shell's centre is the mean energy of the middle 80% of its filled states, over all its element's atoms, and its marks are the means around their 10% and 90% points. Its count includes its share of the bonds, so a formally empty shell has one too.", "Energies are from the valence-band top, and states are counted down to −17 eV. A shell may have gaps between its marks, so its centre is a mean and needn't be a level. Weight in a distant band can pull a mark far out, and the centre too.", "The shares of the highest filled and the lowest empty state are means over any states that are degenerate with them. Those within 0.3 eV can differ, since a flatter band nearby can outweigh that state.", "The rest of the states lies in shells that aren't named, such as most elements' outer s, or in no orbital, as between the atoms. Most metals' empty p shells aren't projected on, so their neighbours' counts and shares take in part of that weight.", "The empty d shell of Ba is projected on for the shares, and not for the counts.", "The d shell of Ba is wide enough to take in part of the neighbours' states, so its weight in the filled states can be too high.", "These states are calculated without spin–orbit coupling, which would split Ba 5p and Sn 5p."], "values": {"filled_shells": {"Ba 5p": {"electrons_per_atom": 5.9, "centre_eV": -12.31, "lower_mark_eV": -12.8, "upper_mark_eV": -8.3}, "Sn 5s": {"electrons_per_atom": 1.9, "centre_eV": -5.07, "lower_mark_eV": -9.5, "upper_mark_eV": -1.6}, "Sn 5p": {"electrons_per_atom": 1.0, "centre_eV": -5.0, "lower_mark_eV": -10.1, "upper_mark_eV": -2.1}, "B 2p": {"electrons_per_atom": 2.5, "centre_eV": -4.32, "lower_mark_eV": -11.0, "upper_mark_eV": -1.3}}, "shares_within_0.3_eV_of_the_valence_band_top_percent": {"B 2p": 96, "Ba 5d": 2, "the rest": 2}, "shares_within_0.3_eV_of_the_conduction_band_bottom_percent": {"B 2p": 60, "Ba 5d": 38, "the rest": 2}, "shares_of_the_highest_filled_state_percent": {"B 2p": 99, "the rest": 1}, "shares_of_the_lowest_empty_state_percent": {"B 2p": 59, "Ba 5d": 40, "the rest": 2}}, "structure": {"cell": {"a": 8.462}, "sites": [["Ba", "4a", 0, 0, 0], ["Sn", "4b", 0.5, 0.5, 0.5], ["B", "48g", 0.1021, 0.25, 0.25]], "relaxed_in": "r²SCAN", "starting_structure": "a calculated one from the Alexandria database"}, "ground_state": {"method": "r²SCAN", "program": "our DFT code", "energy_above_hull_meV_per_atom": 103, "magnetic_order": "none"}, "notes_on_the_results": {"notes": ["The highest energy at which Ba 5p holds most of the states is −12.12 eV, and the next band begins 1.85 eV above that.", "The remaining notes are on the crystal's structure and ground state.", "At its size, the gap in r²SCAN is typically 20 to 40% too narrow, by our tests, and can be under half the real one."]}, "run_times": {"this_property": ["Our DFT code, r²SCAN single point with density of states, 2 runs (14 atoms, 6×6×6 k-mesh, 12×12×12 k-mesh for the density of states): 6 s each on 16 vCPUs (AMD EPYC).", "Of these, the runs added for the analysis of the shells (methods run: r²SCAN) used 96 vCPU-seconds.", "Of these, the runs added for the analysis of the band edges (methods run: r²SCAN) used 96 vCPU-seconds.", "A calculation may also rest on runs that weren't added for it."]}}